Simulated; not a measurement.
{"formula": "KErCl4", "space_group": "C2/c", "property": "refractive index and optical absorption", "method": {"name": "r²SCAN+rVV10 by independent particles, moved to HSE06's gap, without excitons, local fields, phonons or spin–orbit coupling", "program": "our DFT code", "known_error": "We have no test with 4f electrons held in the core, and in our tests on 54 other crystals with direct gaps over 1.2 eV, it missed the refractive index measured below the gap by 3% on average."}, "notes": ["The 4f electrons of Er are held in the core, so every transition from or to them is missing, and the real crystal can absorb light below these onsets.", "The onsets rest on HSE06's gap, which is too narrow in such halides, and leave out excitons, which lower a real edge and so take back part of that error. In our tests on five, that gap lay from 1.5 eV under the measured edge of absorption to 0.3 above it.", "Coordinates of k are in the reciprocal axes of the conventional cell.", "The remaining notes are on the crystal's structure and ground state.", "Er is calculated as trivalent, with its 4f electrons held in the core, so their moment and levels are left out. Its PAW file is pslibrary's, regenerated with an added f projector that was set by agreement with VASP.", "The gap in r²SCAN+rVV10 is usually too narrow, but the 4f levels that are left out, above all Pr's and Tb's, can really lie inside a wide gap, and make the real one narrower still."], "caution": "The crystal's structure or ground state is in some doubt; see the notes after the results.", "values": {"refractive_index_at_long_wavelengths": 1.63, "electronic_permittivity": 2.65, "refractive_index_at_589_nm": 1.65, "refractive_index_at_589_nm_by_polarisation": {"at 5° from c": 1.64, "nearly perpendicular to the bc plane": 1.65, "along b": 1.66}, "birefringence_at_long_wavelengths": 0.022, "birefringence_at_589_nm": 0.024, "abbe_number": 43, "onset_of_direct_absorption_at_1_per_μm_eV": 6.61, "onset_above_band_gap_eV": 0.18, "onset_of_direct_absorption_at_10_per_μm_eV": 6.79, "direct_absorption_at_589_nm_per_μm": 0, "efficiency_of_an_ideal_solar_cell_0.5_μm_thick_by_direct_absorption_percent": 0.0}, "structure": {"cell": {"a": 7.446, "b": 17.299, "c": 6.343, "beta": 110.94}, "sites": [["K", "4e", 0, 0.1828, 0.25], ["Er", "4e", 0, 0.4294, 0.25], ["Cl", "8f", 0.2073, 0.4535, 0.6744], ["Cl", "8f", 0.2382, 0.3288, 0.2256]], "relaxed_in": "r²SCAN+rVV10", "starting_structure": "a calculated one from the Alexandria database"}, "ground_state": {"method": "r²SCAN+rVV10", "program": "our DFT code", "energy_above_hull_meV_per_atom": 54, "magnetic_order_without_4f_moments": "none"}, "notes_on_the_results": {"notes": ["Every transition is moved up by 0.88 eV, which makes the least direct gap 6.48 eV, as in HSE06. The band gap in HSE06 is 6.43 eV, and without phonons nothing is absorbed between the two.", "The transition across r²SCAN+rVV10's least direct gap, at a point near k = (0.08, 1, −0.42), is forbidden or nearly so: its Kane energy 2|p|²/m is under 0.01 eV. The first transition at that point whose mean Kane energy is 1 eV or more lies 0.52 eV higher.", "Some polarisation reaches 1 per μm at 6.58 eV, and at 6.70 eV all of them do, a spread of 0.12 eV. The first polarisation lies perpendicular to the bc plane and the last along b, 90° apart.", "Up to 13 eV, the mean ε₂, smoothed by 0.1 eV, has peaks of 3.9 at 7.6 eV, 3.9 at 10.0 eV and 2.7 at 12.5 eV.", "The remaining notes are on the crystal's structure and ground state.", "Another structure of this formula, one built by analogy with a form of NaErCl₄, in space group P2/c, lies 9 meV per atom below the crystal."]}, "run_times": {"this_property": ["Our DFT code, HSE06 single point with band energies (12 atoms, 20 k-points, bands at 5 k-points): 1.8 min on 16 vCPUs (Intel Xeon).", "Our DFT code, r²SCAN+rVV10 single point with independent-particle optics (12 atoms, 48 k-points, 24-point k-mesh for the optics, 130 bands, k·p interpolation between the k-points): 83 s on 4 vCPUs (Intel Xeon).", "Our DFT code, r²SCAN+rVV10 single point with independent-particle optics (12 atoms, 48 k-points, 1 k-point for the optics, 51 empty bands): 85 s on 4 vCPUs (Intel Xeon).", "Together these used 40 vCPU-minutes."]}}